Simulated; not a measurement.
{"formula": "SmNiGa2", "space_group": "Cmmm", "property": "phonon spectrum", "method": {"name": "harmonic phonons by finite displacements in r²SCAN", "program": "Our DFT code for the forces and phonopy 4.13 for the interpolation, with our own scripts for the force constants and sums", "known_error": "In our tests on crystals that r²SCAN makes metals without moments, the entropy at 298 K was typically 2% from the measured one and at worst 13% too low (13 crystals), the highest optical frequency at Γ, without any longitudinal shift, typically 4% and at worst 14% (14), and the zone's boundary wasn't tested."}, "notes": ["The force constants are from frozen waves at 13 distinct wavevectors, on a superlattice that is at least 11 Å across.", "The electrons are smeared by 0.15 eV, which weakens any anomaly that comes from the Fermi surface.", "The sums over the modes are given whether or not the crystal survives to each temperature, and leave out anharmonicity, thermal expansion and the electrons' part.", "The sums also lack the part of the 4f electrons that are held in the core.", "The k-points can move a metal's low modes far: in our tests a denser mesh raised one by half in one metal, and made a large imaginary one real in another.", "An instability that the Fermi surface causes between the calculated wavevectors could be missed, as could a weak one to a uniform strain.", "The Debye temperature is that of a Debye spectrum with the same mean frequency, and can lie far from the usual one, which rests on the sound waves.", "The dispersion's lines are in the reciprocal axes of the conventional cell, and run from Γ up to the wave that doubles the primitive cell. A point with * is interpolated, which is least sure for the lowest branches, and can make a real mode imaginary.", "Wavevectors q are in the reciprocal axes of the conventional cell. After ≡ comes the shortest equivalent one.", "Our tests of these vibrations against measurement had no crystal with a partly filled 4f shell in the core.", "The remaining notes are on the crystal's structure and ground state.", "Sm is calculated as trivalent, with its 4f electrons held in the core, so their moment and levels are left out. Its PAW file is pslibrary's, regenerated with an added f projector that was set by agreement with VASP."], "caution": "The crystal's structure or ground state is in some doubt; see the notes after the results.", "structure": {"cell": {"a": 4.137, "b": 17.349, "c": 4.1}, "sites": [["Sm", "4i", 0, 0.358, 0], ["Ni", "4j", 0, 0.0733, 0.5], ["Ga", "2a", 0, 0, 0], ["Ga", "2c", 0.5, 0, 0.5], ["Ga", "4j", 0, 0.2093, 0.5]], "relaxed_in": "r²SCAN", "starting_structure": "a calculated one from the Materials Project"}, "values": {"has_imaginary_modes": false, "highest_frequency_cm-1": 306, "optical_frequencies_at_gamma_cm-1": [74, 80, 86, 89, 104, 117, 117, 124, 126, 135, 138, 154, 162, 164, 169, 193, 233, 248, 261, 271, 275], "frequencies_at_zone_boundary_cm-1": {"q = (1, 0, 0) ≡ (0, 1, 0)": [46, 51, 52, 54, 74, 80, 88, 92, 119, 125, 127, 134, 134, 139, 145, 155, 161, 170, 193, 232, 258, 261, 271, 271], "q = (1, 0, 1/2) ≡ (0, 1, 1/2)": [61, 70, 76, 83, 93, 94, 95, 102, 113, 122, 122, 127, 129, 138, 141, 153, 184, 188, 198, 224, 224, 250, 263, 289], "q = (1/2, 1/2, 1/2)": [63, 66, 70, 86, 96, 106, 106, 114, 119, 129, 132, 134, 137, 138, 175, 181, 183, 197, 198, 208, 215, 224, 248, 306], "q = (0, 0, 1/2)": [64, 76, 76, 77, 83, 86, 101, 104, 113, 114, 117, 128, 130, 130, 154, 158, 169, 185, 219, 223, 224, 241, 263, 290], "q = (1/2, 1/2, 0)": [74, 76, 84, 87, 88, 88, 95, 111, 113, 116, 121, 129, 130, 142, 163, 164, 183, 185, 197, 219, 221, 252, 272, 287]}, "dispersion_cm-1": {"(ζ, 0, 0)": {"ζ = 0": [0, 0, 0, 74, 80, 86, 89, 104, 117, 117, 124, 126, 135, 138, 154, 162, 164, 169, 193, 233, 248, 261, 271, 275], "ζ = 1/4*": [43, 56, 76, 78, 82, 88, 93, 114, 118, 122, 123, 126, 132, 137, 137, 163, 166, 190, 203, 218, 239, 251, 272, 284], "ζ = 1/2": [73, 76, 83, 86, 88, 91, 93, 112, 112, 116, 120, 130, 133, 139, 163, 166, 179, 188, 197, 219, 221, 252, 272, 287], "ζ = 3/4*": [55, 67, 71, 72, 83, 90, 90, 115, 117, 119, 127, 129, 133, 139, 142, 153, 167, 187, 205, 220, 236, 255, 272, 284], "ζ = 1": [46, 51, 52, 54, 74, 80, 88, 92, 119, 125, 127, 134, 134, 139, 145, 155, 161, 170, 193, 232, 258, 261, 271, 271]}, "(0, ζ, 0)": {"ζ = 0": [0, 0, 0, 74, 80, 86, 89, 104, 117, 117, 124, 126, 135, 138, 154, 162, 164, 169, 193, 233, 248, 261, 271, 275], "ζ = 1/4*": [13, 14, 24, 72, 79, 85, 89, 102, 117, 118, 125, 128, 135, 138, 154, 162, 162, 169, 193, 233, 249, 261, 271, 274], "ζ = 1/2": [25, 27, 47, 67, 73, 83, 90, 99, 117, 122, 125, 133, 134, 137, 153, 157, 162, 169, 193, 232, 253, 261, 271, 273], "ζ = 3/4*": [37, 40, 59, 64, 65, 81, 91, 93, 118, 125, 125, 134, 135, 137, 149, 155, 162, 170, 193, 232, 256, 261, 271, 272], "ζ = 1": [46, 51, 52, 54, 74, 80, 88, 92, 119, 125, 127, 134, 134, 139, 145, 155, 161, 170, 193, 232, 258, 261, 271, 271]}, "(0, 0, ζ)": {"ζ = 0": [0, 0, 0, 74, 80, 86, 89, 104, 117, 117, 124, 126, 135, 138, 154, 162, 164, 169, 193, 233, 248, 261, 271, 275], "ζ = 1/8*": [24, 26, 43, 73, 82, 89, 91, 102, 117, 119, 120, 126, 135, 138, 139, 159, 160, 188, 193, 232, 247, 259, 261, 282], "ζ = 1/4*": [46, 49, 71, 72, 84, 88, 90, 107, 117, 120, 123, 125, 126, 134, 136, 154, 164, 191, 205, 228, 243, 244, 261, 287], "ζ = 3/8*": [62, 64, 77, 79, 83, 86, 96, 97, 115, 117, 125, 128, 128, 132, 146, 153, 168, 187, 218, 224, 227, 242, 262, 289], "ζ = 1/2": [64, 76, 76, 77, 83, 86, 101, 104, 113, 114, 117, 128, 130, 130, 154, 158, 169, 185, 219, 223, 224, 241, 263, 290]}}, "density_of_states": {"bin_width_cm-1": 20, "percent_of_modes": [0, 1, 3, 10, 14, 13, 18, 6, 4, 6, 7, 5, 7, 2, 3, 1]}, "mean_frequency_cm-1": 148, "mean_frequency_by_element_cm-1": {"Sm": 96, "Ni": 185, "Ga": 155}, "debye_temperature_of_the_mean_frequency_K": 284, "widest_gap_cm-1": 0, "zero_point_energy_meV_per_atom": 27.5, "vibrational_free_energy_meV_per_atom": {"50 K": 27, "100 K": 22, "200 K": 1, "298 K": -32, "600 K": -175, "1000 K": -425}, "vibrational_entropy_J_per_K_mol_atoms": {"50 K": 4.1, "100 K": 13.2, "200 K": 27.2, "298 K": 36.4, "600 K": 53.4, "1000 K": 66.1}, "isochoric_heat_capacity_J_per_K_mol_atoms": {"50 K": 8.7, "100 K": 17.2, "200 K": 22.4, "298 K": 23.7, "600 K": 24.6, "1000 K": 24.8}, "isochoric_specific_heat_at_298_K_J_per_g_K": 0.273, "mean_on_site_force_constant_N_per_m": {"Sm": 89, "Ni": 131, "Ga": 115}, "rms_displacement_along_one_axis_at_298_K_Å": {"Sm": 0.084, "Ni": 0.079, "Ga": 0.088}, "rms_displacement_along_one_axis_at_0_K_Å": {"Sm": 0.036, "Ni": 0.043, "Ga": 0.043}, "rms_displacement_by_axis_at_298_K_Å": {"Sm": {"a": 0.087, "b": 0.081, "c": 0.085}, "Ni": {"a": 0.084, "b": 0.069, "c": 0.084}, "Ga": {"a": 0.082, "b": 0.078, "c": 0.103}}}, "ground_state": {"method": "r²SCAN", "program": "our DFT code", "energy_above_hull_meV_per_atom": 0, "magnetic_order_without_4f_moments": "none"}, "notes_on_the_results": {"notes": ["The zone's boundary is listed only where a wave doubles the cell. The softest mode there has 42% of its kinetic energy on Ga, 32% on Sm and 26% on Ni, and moves the atoms mostly along c.", "The spectrum has no gap wider than 6 cm⁻¹.", "The remaining notes are on the crystal's structure and ground state.", "Learned potentials relaxed some other structures of this formula and put them higher, and DFT didn't calculate them, so one may still be lower."]}, "run_times": {"this_property": ["Our DFT code, r²SCAN single point (8 atoms, 576 k-points): 52 s on 4 vCPUs (Intel Xeon).", "Our DFT code, r²SCAN single point, 81 runs: from 22 s (8 atoms, 576 k-points) to 13 min (64 atoms, 72 k-points) on 16 vCPUs, summing to 5.6 h.", "phonopy, phonon spectrum and thermal properties from given force constants (8 atoms): 2 s on 4 vCPUs (AMD EPYC).", "phonopy, phonon density of states from given force constants (8 atoms): 2 s on 4 vCPUs (AMD EPYC).", "phonopy, phonon dispersion from given force constants (8 atoms): 2 s on 4 vCPUs (AMD EPYC).", "Together these used 90 vCPU-hours."]}}